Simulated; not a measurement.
{"formula": "YNiSb", "space_group": "F-43m", "property": "band gap under pressure", "method": {"name": "r²SCAN, from cells of slightly less and more volume with the shape and atoms relaxed, at 0 K", "program": "dft", "known_error": "In our tests of r²SCAN on nine mostly stiff crystals without moments, the gap's dE/d ln V was on average 1.0 eV from the measured one and its dE/dP 7 meV per GPa, though a soft crystal's error per GPa can be many times that."}, "notes": ["The slopes leave out spin–orbit coupling, which can change them."], "caution": "Some of these results are doubtful; see the notes after them.", "values": {"gap_slope_with_pressure_meV_per_GPa": 5.4, "gap_slope_with_log_volume_eV": -0.53, "least_direct_gap_slope_with_log_volume_eV": -1.87, "hydrostatic_bulk_modulus_GPa": 97.9}, "structure": {"cell": {"a": 6.33}, "sites": [["Y", "4a", 0, 0, 0], ["Ni", "4c", 0.25, 0.25, 0.25], ["Sb", "4b", 0.5, 0.5, 0.5]], "relaxed_in": "r²SCAN", "starting_structure": "a measured one from the Crystallography Open Database"}, "ground_state": {"method": "r²SCAN", "program": "dft", "energy_above_hull_meV_per_atom": 0, "band_gap_eV": 0.4, "band_gap_with_spin_orbit_eV": 0.36, "magnetic_order": "none"}, "notes_on_the_results": {"notes": ["With 1% less and more volume (steps of 0.01 in ln V), and the shape and atoms relaxed, the pressure changes by +1.00 and −0.96 GPa, which is a bulk modulus of 97.9 GPa.", "The r²SCAN gap changes by +5 meV when squeezed and by −5 meV when stretched, so dE/d ln V is −0.53 eV and dE/dP is 5.4 meV per GPa.", "The least direct gap changes by +19 meV when squeezed and by −18 meV when stretched, so its dE/d ln V is −1.87 eV and its dE/dP is 19.1 meV per GPa.", "A slope of under 1 eV in the volume is within the method's error, so even its sign is unsure.", "The remaining notes are on the crystal's structure and ground state.", "Without spin–orbit coupling, a narrow gap in r²SCAN of a compound of Sb, Te, Hg or Tl can be too wide as well as too narrow."]}, "run_times": {"this_property": ["r²SCAN relaxation in a fixed cell, 3 runs (3 atoms, 9×9×9 k-mesh, 1 step): 4 to 5 s each on 4 vCPUs (AMD EPYC), summing to 14 s.", "r²SCAN single point with band energies, 3 runs (3 atoms, 7×7×7 k-mesh, bands at 34 k-points): 4 to 5 s each on 4 vCPUs, summing to 14 s.", "Together these used 1.9 vCPU-minutes."]}}